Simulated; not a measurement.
{"formula": "TaHSeS", "space_group": "R3m", "property": "relaxed structure and formation energy", "method": {"name": "r²SCAN+rVV10", "program": "dft", "known_error": "On layered crystals in our tests, it missed measured formation enthalpies by 0.08 eV per atom and volumes by 1.9% on average. Its competing phases and elements may have used any of our builds. Put on one zero, their energies agreed within 0.13 meV per atom in nine of ten, but about one magnetic run in fifty ended in another state."}, "notes": ["A learned potential took the relaxation's first steps, and DFT finished it. No distortion of lower symmetry was looked for, except any that an order of spins or orbitals brings, so the crystal may be unstable against one.", "The values with spin–orbit coupling rest on a further run, with no atom moved. All the others leave it out.", "The hull is built from a list of measured and predicted phases of these elements, in the same method. Most of those were relaxed by a learned potential and then loosely by DFT, which in a few left the potential's cell as it was.", "In our tests the cohesive energies of 22 transition metals missed by 0.4 eV per atom on average, and a compound carries its elements' errors in proportion.", "The formation energy leaves out zero-point energy, which matters with so much hydrogen.", "Our list of phases has no other structure of this formula, so none was compared.", "The gap in r²SCAN+rVV10 is typically 20 to 30% too narrow, by our tests.", "With spin–orbit coupling a gap in r²SCAN+rVV10 is usually too narrow, so it needn't be nearer the real one than the gap without."], "values": {"formation_energy_eV_per_atom": -0.935, "energy_above_hull_meV_per_atom": 1, "cohesive_energy_eV_per_atom": 5.05, "band_gap_eV": 2.01, "gap_is_direct": false, "least_direct_gap_eV": 2.39, "density_g_per_cm3": 7.57, "volume_Å3_per_atom": 16.08, "magnetic_order": "none", "formation_energy_with_spin_orbit_eV_per_atom": -0.929, "band_gap_with_spin_orbit_eV": 1.84, "least_direct_gap_with_spin_orbit_eV": 2.3, "dimensions_of_bonding": 2, "is_polar": true, "nearest_neighbours_Å": {"Ta–H": 1.95, "Ta–S": 2.52, "H–Se": 2.59}, "neighbours": {"Ta": "3 H at 1.95 Å, 3 S at 2.52 Å and 3 Se at 2.64 Å", "H": "3 Ta at 1.95 Å", "Se": "3 H at 2.59 Å and 3 Ta at 2.64 Å", "S": "3 Ta at 2.52 Å"}, "shortest_distances_of_other_pairs_Å": {"Ta–Ta": 3.37}, "lowest_mixture_of_other_formulas": [{"formula": "TaHS2", "space_group": "R3m", "share_of_atoms": 0.5, "formation_energy_eV_per_atom": -1.013, "structure_is_from": "Alexandria"}, {"formula": "TaHSe2", "space_group": "R3m", "share_of_atoms": 0.5, "formation_energy_eV_per_atom": -0.858, "structure_is_from": "Alexandria"}], "energy_above_that_mixture_meV_per_atom": 1}, "structure": {"cell": {"a": 3.373, "c": 19.578}, "sites": [["Ta", "3a", 0, 0, 0], ["H", "3a", 0, 0, 0.3365], ["Se", "3a", 0, 0, 0.7574], ["S", "3a", 0, 0, 0.5852]], "relaxed_in": "r²SCAN+rVV10", "before_relaxation": {"source": "a calculated one from the Alexandria database", "space_group": "R3m", "cell": {"a": 3.392, "c": 21.212}, "sites": [["Ta", "3a", 0, 0, 0], ["H", "3a", 0, 0, 0.337], ["Se", "3a", 0, 0, 0.7513], ["S", "3a", 0, 0, 0.5912]]}}, "notes_on_the_results": {"notes": ["Through its 3 H, 3 Se and 3 S, Ta shares faces with 6 Ta.", "The strongest bonds, judged by their lengths, form layers, and the shortest contact between those is Se–S at 3.71 Å.", "The formation energy is relative to bcc Ta, H₂ molecules, trigonal Se and orthorhombic S₈.", "No moments survive from a start with parallel spins.", "The band gap is indirect, from a point near k = (0, 0.07, 1.47) to a point near k = (0.17, 0.17, 0). The least direct gap lies at a point near k = (0.01, 0.03, 1.5). Here k is in the reciprocal axes of the conventional cell."]}, "run_times": {"relaxation_and_ground_state": ["The learned potential PET-MAD, first guess at the structure, which DFT may not use (4 atoms): 13 s on 4 vCPUs (Intel Xeon).", "r²SCAN+rVV10 single point, 2 runs (4 atoms): 5 s (100 k-points) and 8 s (196 k-points, spin-polarised) on 4 vCPUs (Intel Xeon).", "r²SCAN+rVV10 relaxation, 2 runs (4 atoms): 13 s (722 k-points, 6 steps) and 26 s (196 k-points, 8 steps) on 4 vCPUs (Intel Xeon).", "r²SCAN+rVV10 single point with band energies, 3 runs (4 atoms, 196 k-points): from 6 s (bands at 26 k-points) to 12 s (bands at 22 k-points) on 4 vCPUs (Intel Xeon), summing to 28 s.", "r²SCAN+rVV10+SOC single point with band energies (4 atoms, 100 k-points, bands at 13 k-points): 5 s on 4 vCPUs (Intel Xeon).", "r²SCAN+rVV10+SOC single point with band energies (4 atoms, 100 k-points, with a search for the band edges over many further k-points): 3 s on 16 vCPUs (AMD EPYC).", "Together these used 7.3 vCPU-minutes."]}}